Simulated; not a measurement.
{"formula": "FeSi4As4", "space_group": "P1", "property": "point defect", "of": {"defect": "As vacancy", "site": ["As", "1a", 0.1617, 0.0223, 0.3142]}, "method": {"name": "HSE06 supercell at one k-point, with the atoms held where r²SCAN left them after a search in PBEsol, and corrected for its size", "program": "VASP 6.6.1, with our DFT code for the band gap and the permittivities, and pydefect 0.10.1 for the correction"}, "notes": ["The remaining notes are on the crystal's structure and ground state.", "r²SCAN puts the magnetic metals Cr, Fe and Co too low in energy beside many of their compounds, so one that has been made can seem unstable, most of all where that element is among its competing phases.", "The gap in r²SCAN is typically 20 to 30% too narrow, by our tests."], "caution": "Some of these results are doubtful; see the notes after them.", "structure": {"cell": {"a": 5.073, "b": 5.781, "c": 6.3, "alpha": 85.16, "beta": 68.42, "gamma": 70.17}, "sites": [["Fe", "1a", 0, 0, 0], ["Si", "1a", 0.2402, 0.3536, 0.4351], ["Si", "1a", 0.3345, 0.6206, 0.8926], ["Si", "1a", 0.6936, 0.7943, 0.2132], ["Si", "1a", 0.8551, 0.98, 0.7082], ["As", "1a", 0.1617, 0.0223, 0.3142], ["As", "1a", 0.3335, 0.2321, 0.7744], ["As", "1a", 0.6372, 0.4163, 0.1194], ["As", "1a", 0.7621, 0.6573, 0.5694]], "relaxed_in": "r²SCAN", "starting_structure": "a calculated one from the Alexandria database"}, "values": {"host_band_gap_eV": 1.75, "further_charges_may_be_stable": true}, "ground_state": {"method": "r²SCAN", "program": "our DFT code", "energy_above_hull_meV_per_atom": 82, "magnetic_order": "none"}, "notes_on_the_results": {"notes": ["Charges from +3 to −3 were calculated, in a supercell of 54 atoms whose images lie 9.8 Å apart. There, at one mean-value k-point, away from Γ, VASP relaxed 24 defect structures with PBEsol, and then, with r²SCAN, the best at each charge that the defect held. A relaxation stops, often at its first step in the second functional, once it is predicted to gain under 4 meV more in the first or 8 meV in the second, and that gain is counted. One that runs out of steps may have up to 50 meV left. The size correction (after Kumagai and Oba) uses a static permittivity of 18 to 21 by axis. Of three sites it is on the one that is lowest at a charge of +1, by 0.11 and 0.33 eV in PBEsol. Its other charges were started only there, and on another site its levels may differ. Of the four sites that As has, only three were calculated.", "VASP then ran HSE06 on five of the defect's structures and on the perfect cell, with the atoms held. Those are the states that were stable in r²SCAN or might become so, and the hybrid hasn't tested any other charge. The valence-band top is the perfect cell's highest level, moved by r²SCAN's step from its k-point to the true top, and the gap of 1.7 eV is HSE06's by our DFT code.", "As the Fermi level rises through the gap, the defect's charge seems to go from +1 to 0, then −1, then −2, then −3. (+1/0) lies 0.58 eV above the valence-band top and 1.17 eV below the conduction-band bottom. (0/−1) lies 1.05 eV above the valence-band top and 0.70 eV below the conduction-band bottom. (−1/−2) lies 1.31 eV above the valence-band top and 0.44 eV below the conduction-band bottom. (−2/−3) lies 1.45 eV above the valence-band top and 0.29 eV below the conduction-band bottom.", "Counting from the valence-band top, the study from r²SCAN's energies, in the same gap, has (+1/0) at 0.73 eV; (0/−1) at 0.99 eV; (−1/−3) at 1.37 eV.", "At a charge of +1, its 3 nearest Si (at first 2.32 to 2.44 Å away) move by up to 0.2 Å outwards and 0.5 Å inwards, and its nearest Fe (at first 2.43 Å away) moves about 0.1 Å outwards. At a charge of 0, with one unpaired electron and 62% of the atoms' spin on one Fe, its 3 nearest Si (at first 2.32 to 2.44 Å away) move by up to 0.6 Å inwards, and its nearest Fe (at first 2.43 Å away) moves about 0.15 Å outwards, and two Si have formed a bond of 2.66 Å. At a charge of −1, its 3 nearest Si (at first 2.32 to 2.44 Å away) move by up to 0.8 Å inwards, and its nearest Fe (at first 2.43 Å away) moves about 0.15 Å outwards, and 3 atoms have between them formed 2 Si–Si bonds of 2.48 to 2.63 Å. At a charge of −2, with one unpaired electron and 76% of the atoms' spin on one Fe, its 3 nearest Si (at first 2.32 to 2.44 Å away) move by up to 0.8 Å inwards, and its nearest Fe (at first 2.43 Å away) moves about 0.15 Å outwards, and 3 atoms have between them formed 2 Si–Si bonds of 2.47 to 2.54 Å. At a charge of −3, one Si atom nearby moves 2.4 Å, into the empty site, and then has 1 Fe at 2.26 Å and 2 Si at 2.39 Å.", "That near the conduction-band bottom, and at so high a charge, (−2/−3) may not lie in the gap at all, given the error of the correction for the cell's size.", "At a charge of −3 it has in effect become Si on As's site beside a vacancy of Si. No barrier to that change was calculated, so a plain vacancy may persist, with other levels. Only the nearest neighbours are listed, so longer bonds may be left out.", "The study in r²SCAN has these doubts, which the hybrid hasn't tested. A separate search, for the crystal's doping limits, found this defect lower, with a formation energy at the valence-band top of 1.33 eV at a charge of +3, though perhaps on another site. So a stable charge or a level may be missing or wrong here.", "The charge −2 is stable by only 0.07 eV, which is within this method's error, so it may not be stable at all. HSE06 may make the gap of a non-magnetic compound of Fe far too wide, as it does pyrite's by over 1 eV, so levels may lie nearer one edge or both than is given."], "on_the_method": {"known_error": "This sort of defect wasn't checked systematically, but donors' levels deeper than 0.1 eV were 0.3 eV from measured ones on average, and anion vacancies' 0.5 eV."}}, "run_times": {"this_property": ["Our DFT code, r²SCAN single point (9 atoms, 75 k-points): 14 s on 4 vCPUs (AMD EPYC).", "Our DFT code, HSE06 single point with band energies (9 atoms, 120 k-points, bands at 8 k-points): 4.3 min on 16 vCPUs (AMD EPYC).", "Our DFT code, r²SCAN single point with band energies (9 atoms, 150 k-points, bands at 4 k-points): 14 s on 4 vCPUs (AMD EPYC).", "Our DFT code, r²SCAN DFPT Γ-point phonons, permittivity and Born charges with their ground state (9 atoms, 150 k-points, further k-points of its own for the field's response): 55 s on 16 vCPUs (AMD EPYC).", "pydefect, finite-size charge corrections, 30 runs: 2 to 3 s each on 4 vCPUs, summing to 61 s.", "Its runs, timed or not, include those on the perfect crystal, and the semilocal search for the defect's structures."]}}